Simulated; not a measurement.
{"formula": "BiCu3Ni4O12", "space_group": "Im-3", "property": "magnetic ordering temperature, exchange couplings and magnons", "method": {"name": "r²SCAN linear response, with a classical Monte Carlo", "program": "The DFT code and UppASD 6.0.2"}, "notes": ["The spins are turned slightly, with all the electrons free to relax, and the energy is mapped on E = −Σ J e·e over pairs of unit vectors, so a positive J favours parallel spins.", "The response leaves out the U with which the crystal was relaxed.", "The Curie–Weiss temperature is much rougher than an ordering temperature, and can have the wrong sign where couplings compete.", "A coupling's neighbours are the number of such pairs that an atom of its first site has, on average.", "The values leave out spin–orbit coupling.", "The remaining notes are on the crystal's structure and ground state.", "r²SCAN+U can choose the wrong magnetic order, or give one to a crystal that really has none."], "caution": "Some of these results are doubtful; see the notes after them.", "values": {"curie_temperature_K": 408, "mean_field_temperature_K": 631, "curie_weiss_temperature_K": 631, "model_keeps_the_order": true, "magnon_bandwidth_meV": 715, "spin_wave_stiffness_meV_Å2": 366, "exchange_stiffness_pJ_per_m": 3.1, "mean_spins_with_what_they_induce_μB": {"Ni": 1.0}, "chief_couplings": [{"pair": "Ni–Ni", "distance_Å": 3.62, "neighbours": 6, "J_meV": 29.6}, {"pair": "Ni–Ni", "distance_Å": 5.12, "neighbours": 6, "J_meV": 0.9}, {"pair": "Ni–Ni", "distance_Å": 5.12, "neighbours": 6, "J_meV": -0.3}, {"pair": "Ni–Ni", "distance_Å": 7.23, "neighbours": 6, "J_meV": -2.1}]}, "structure": {"cell": {"a": 7.234}, "sites": [["Bi", "2a", 0, 0, 0], ["Cu", "6b", 0, 0.5, 0.5], ["Ni", "8c", 0.25, 0.25, 0.25], ["O", "24g", 0, 0.1735, 0.3107]], "relaxed_in": "r²SCAN+U (U = 3 eV on Cu and 2.4 eV on Ni)", "starting_structure": "a calculated one from the Alexandria database"}, "ground_state": {"method": "r²SCAN+U", "program": "dft", "energy_above_hull_meV_per_atom": 56, "magnetic_order": "ferromagnetic"}, "notes_on_the_results": {"notes": ["An oxide or a halide without a gap is often a false metal, whose couplings can be far from the real crystal's.", "In this calculation it is a metal.", "All of one atom's couplings add up to: Ni +163 meV. The model fades them out between 12 and 24 Å, and each sum is of the faded ones, though the chief couplings are given whole.", "In the model this order is stable against every small turn, so no spiral, canting or other order lies lower.", "Moments this small change their size as they turn, which the model leaves out, so the temperatures may be wrong by a factor of two or more.", "The magnons are from linear spin-wave theory without anisotropy. The higher magnons would be broadened by the electrons' spin flips. The model holds these small moments at a fixed size, so its magnons may be far off.", "The response is on a k-mesh of 512 points, with a smearing of 0.1 eV.", "A metal's distant couplings converge slowly. In our test on 142 metals of up to 16 atoms, by the force theorem, a k-mesh 1.5 times as fine, with the couplings faded out by 36 Å, changed the mean-field temperature by a median 1%. It changed those stiffnesses and magnon speeds that we would give as values by a median 3%, and one in ten by over 14%, and it reversed the order's stability against small turns in 9 of the metals.", "The remaining notes are on the crystal's structure and ground state.", "The Ni ions lie on a symmetry axis and, by a rough count from the net moment, may have their d level partly filled, and no run started from a Jahn–Teller distortion that alternates from ion to ion. So r²SCAN+U could have missed a gap that needs such a distortion, or an order of the orbitals or charges.", "The crystal comes out as a metal with its U, which suits insulators: a U favours moments, and an order of charges or orbitals that would open a gap can be missed."]}, "run_times": {"this_property": ["r²SCAN single point (20 atoms, 5×5×5 k-mesh, spin-polarised, light settings): 19 s on 4 vCPUs (AMD EPYC).", "r²SCAN single point with exchange couplings (20 atoms, 8×8×8 k-mesh, spin-polarised): 7.5 min on 8 vCPUs (Intel Xeon).", "UppASD, classical Heisenberg Monte Carlo temperature scan with the model's ground state and spin waves (4 spins and 2,472 couplings per cell, supercells of some thousands of spins): 5.9 min on 2 vCPUs (AMD EPYC).", "Together these used 73 vCPU-minutes."]}}